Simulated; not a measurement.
{"formula": "C6H16N6O6", "space_group": "P2_1/c", "property": "electric field gradients and quadrupole couplings", "method": {"name": "r²SCAN+rVV10", "program": "dft", "known_error": "In our tests on 74 crystals, 83 quadrupole couplings of various elements lay typically 10% from the measured ones, and within 25% four times in five, though small ones can be far off."}, "notes": ["The gradients are for atoms at rest. Vzz is the tensor's principal value of largest size. A coupling is the size of eQVzz/h, for the isotope's tabulated quadrupole moment Q (Stone, IAEA, INDC(NDS)-0833, 2021). A site's number counts its element's sites in the structure's order.", "Our tests had no ²H, and no ¹⁴N in a molecule. Where water or a CH₃, NH₃ or NH₄ group turns, a measured coupling is an average, and can be far smaller.", "The remaining notes are on the crystal's structure and ground state.", "In a crystal of molecules, the gap in r²SCAN+rVV10 was typically 35 to 45% narrower than by G₀W₀ in our tests."], "caution": "Some of these results are doubtful; see the notes after them.", "values": {"sites": {"C1": {"Vzz_1e21_V_per_m2": 3.46, "asymmetry": 0.5}, "C2": {"Vzz_1e21_V_per_m2": 3.47, "asymmetry": 0.51}, "C3": {"Vzz_1e21_V_per_m2": 2.85, "asymmetry": 0.1}, "H1": {"Vzz_1e21_V_per_m2": 2.88, "asymmetry": 0.23, "isotope": "2H", "quadrupole_coupling_size_MHz": 0.199, "highest_NQR_line_MHz": 0.16}, "H2": {"Vzz_1e21_V_per_m2": 3.45, "asymmetry": 0.18, "isotope": "2H", "quadrupole_coupling_size_MHz": 0.238, "highest_NQR_line_MHz": 0.189}, "H3": {"Vzz_1e21_V_per_m2": 3.5, "asymmetry": 0.19, "isotope": "2H", "quadrupole_coupling_size_MHz": 0.242, "highest_NQR_line_MHz": 0.193}, "H4": {"Vzz_1e21_V_per_m2": 3.27, "asymmetry": 0.14, "isotope": "2H", "quadrupole_coupling_size_MHz": 0.226, "highest_NQR_line_MHz": 0.178}, "H5": {"Vzz_1e21_V_per_m2": 3.09, "asymmetry": 0.23, "isotope": "2H", "quadrupole_coupling_size_MHz": 0.213, "highest_NQR_line_MHz": 0.172}, "H6": {"Vzz_1e21_V_per_m2": 3.05, "asymmetry": 0.2, "isotope": "2H", "quadrupole_coupling_size_MHz": 0.211, "highest_NQR_line_MHz": 0.169}, "H7": {"Vzz_1e21_V_per_m2": 3.04, "asymmetry": 0.21, "isotope": "2H", "quadrupole_coupling_size_MHz": 0.21, "highest_NQR_line_MHz": 0.168}, "H8": {"Vzz_1e21_V_per_m2": 3.29, "asymmetry": 0.14, "isotope": "2H", "quadrupole_coupling_size_MHz": 0.227, "highest_NQR_line_MHz": 0.178}, "O1": {"Vzz_1e21_V_per_m2": -12.0, "asymmetry": 0.66, "isotope": "17O", "quadrupole_coupling_size_MHz": 7.42, "highest_NQR_line_MHz": 2.08}, "O2": {"Vzz_1e21_V_per_m2": -12.1, "asymmetry": 0.68, "isotope": "17O", "quadrupole_coupling_size_MHz": 7.46, "highest_NQR_line_MHz": 2.08}, "O3": {"Vzz_1e21_V_per_m2": -12.5, "asymmetry": 0.84, "isotope": "17O", "quadrupole_coupling_size_MHz": 7.74, "highest_NQR_line_MHz": 2.1}, "N1": {"Vzz_1e21_V_per_m2": -8.01, "asymmetry": 0.41, "Vzz_axis": "at 85° to the line to its nearest atom, an H", "isotope": "14N", "quadrupole_coupling_size_MHz": 3.96, "highest_NQR_line_MHz": 3.37}, "N2": {"Vzz_1e21_V_per_m2": -8.51, "asymmetry": 0.33, "Vzz_axis": "at 84° to the line to its nearest atom, an H", "isotope": "14N", "quadrupole_coupling_size_MHz": 4.2, "highest_NQR_line_MHz": 3.5}, "N3": {"Vzz_1e21_V_per_m2": -7.41, "asymmetry": 0.46, "Vzz_axis": "at 85° to the line to its nearest atom, an H", "isotope": "14N", "quadrupole_coupling_size_MHz": 3.66, "highest_NQR_line_MHz": 3.16}}}, "structure": {"cell": {"a": 3.535, "b": 17.622, "c": 9.085, "beta": 98.59}, "sites": [["C", "4e", 0.0574, 0.0575, 0.0122], ["C", "4e", 0.1244, 0.5088, 0.61], ["C", "4e", 0.2709, 0.662, 0.0843], ["H", "4e", 0.05, 0.1901, 0.6139], ["H", "4e", 0.0975, 0.7336, 0.5037], ["H", "4e", 0.1893, 0.5695, 0.9488], ["H", "4e", 0.2766, 0.1503, 0.8608], ["H", "4e", 0.4212, 0.5518, 0.129], ["H", "4e", 0.4262, 0.1536, 0.2036], ["H", "4e", 0.4462, 0.7447, 0.2325], ["H", "4e", 0.5185, 0.1095, 0.7551], ["O", "4e", 0.135, 0.1267, 0.0272], ["O", "4e", 0.2803, 0.5192, 0.7417], ["O", "4e", 0.383, 0.1573, 0.7676], ["N", "4e", 0.1136, 0.7105, 0.9803], ["N", "4e", 0.2678, 0.5876, 0.0546], ["N", "4e", 0.4241, 0.6875, 0.217]], "relaxed_in": "r²SCAN+rVV10", "starting_structure": "a measured one from the Crystallography Open Database"}, "ground_state": {"method": "r²SCAN+rVV10", "program": "dft", "energy_above_hull_meV_per_atom": 105, "magnetic_order": "none"}, "notes_on_the_results": {"notes": ["By Löwdin's projections, N1's p orbital along the axis of Vzz holds 1.68 electrons, and the two across it 1.29 each on average; N2's p orbital along the axis of Vzz holds 1.70 electrons, and the two across it 1.28 each on average; N3's p orbital along the axis of Vzz holds 1.66 electrons, and the two across it 1.29 each on average. These counts move charge from anions to cations, so they compare only between sites with like neighbours, and to about 0.03 electron. In our tests such counts followed large changes of a gradient, but not always those of about 10%.", "Where the asymmetry is near 1, Vzz's sign and axis say little.", "The remaining notes are on the crystal's structure and ground state.", "Its volume ends 8% smaller and its cell's a ends 7% shorter than in the measured structure from which it began. The calculation leaves out thermal and zero-point expansion."]}, "run_times": {"this_property": ["r²SCAN+rVV10 single point with electric field gradients (68 atoms, 88 k-points): 20 s on 16 vCPUs (AMD EPYC).", "r²SCAN+rVV10 single point (68 atoms, 88 k-points): 29 s on 16 vCPUs (AMD EPYC).", "Together these used 13 vCPU-minutes."]}}